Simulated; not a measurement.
{"formula": "Na3Tl3PdO8", "space_group": "R-3m", "property": "refractive index and optical absorption", "method": {"name": "r²SCAN by independent particles, moved to HSE06's gap, without excitons, local fields, phonons or spin–orbit coupling", "program": "dft", "known_error": "In our tests on 54 crystals with direct gaps over 1.2 eV, it missed the refractive index measured below the gap by 3% on average, while Abbe numbers were about a quarter too high, and absorption near the edge was often only half the measured."}, "notes": ["If p, d or f levels of Tl form a band edge, spin–orbit coupling mixes them, which can brighten a weak or forbidden transition, though not one that parity forbids, and can shrink the spread between polarisations.", "The onsets share the error of HSE06's gap. We have no test on such crystals, and in our tests on nine compounds of Pd, Pt or Ir without moments, none an oxide, fluoride or chloride, HSE06 missed the measured gap by 0.3 eV on average, either way.", "The remaining notes are on the crystal's structure and ground state.", "In our tests on compounds of Rh, Ir, Pd, Pt or Au with oxygen or a halogen, the gap in r²SCAN was typically 30 to 50% narrower than HSE06's, which may itself be too wide."], "structure": {"cell": {"a": 6.623, "c": 16.331}, "sites": [["Na", "9d", 0.5, 0, 0.5], ["Tl", "9e", 0.5, 0, 0], ["Pd", "3a", 0, 0, 0], ["O", "6c", 0, 0, 0.2576], ["O", "18h", 0.147, 0.853, 0.0677]], "relaxed_in": "r²SCAN", "starting_structure": "a calculated one from the Alexandria database"}, "values": {"refractive_index_at_long_wavelengths": 2.22, "electronic_permittivity": 4.95, "refractive_index_at_589_nm": 2.36, "refractive_index_at_589_nm_by_polarisation": {"across c": 2.45, "along c": 2.16}, "birefringence_at_long_wavelengths": 0.245, "birefringence_at_589_nm": 0.294, "abbe_number": null, "onset_of_direct_absorption_at_1_per_μm_eV": 3.1, "onset_above_band_gap_eV": 0.78, "onset_of_direct_absorption_at_10_per_μm_eV": 3.7, "direct_absorption_at_589_nm_per_μm": 0, "efficiency_of_an_ideal_solar_cell_0.5_μm_thick_by_direct_absorption_percent": 5.0}, "ground_state": {"method": "r²SCAN", "program": "dft", "energy_above_hull_meV_per_atom": 0, "magnetic_order": "none"}, "notes_on_the_results": {"notes": ["Every transition is moved up by 0.91 eV, which makes the least direct gap 2.32 eV, as in HSE06. That is also its band gap.", "The transition across r²SCAN's least direct gap, at Γ, is forbidden or nearly so: its Kane energy 2|p|²/m is under 0.01 eV. The first transition at that point whose mean Kane energy is 1 eV or more lies 1.03 eV higher.", "Direct absorption that is under 1 per μm, but can still matter in a thick piece, begins at the least direct gap of 2.32 eV.", "Some polarisation reaches 1 per μm at 2.96 eV, and at 3.34 eV all of them do, a spread of 0.38 eV. By axis, it is first reached at 2.96 eV across c and 3.34 eV along c.", "Up to 9 eV, the mean ε₂, smoothed by 0.1 eV, has peaks of 9.5 at 4.7 eV, 3.1 at 7.5 eV and 2.8 at 8.6 eV.", "The mean index rises by 0.1232 from 656 to 486 nm, for an Abbe number of 11.0, which doesn't count, since the crystal absorbs at or near those wavelengths.", "Sunlight (AM1.5G) offers 8.6 mA/cm² above the band gap of 2.32 eV, of which a film 500 nm thick on a mirror, with no reflection at its front, absorbs 2.7. With only the radiative loss of a perfect absorber with that gap, a film's efficiency would be 5.0%."]}, "run_times": {"this_property": ["HSE06 single point (15 atoms, 4×4×4 k-mesh): 9 s on 16 vCPUs (AMD EPYC).", "r²SCAN single point with independent-particle optics (15 atoms, 108 k-points, 116 bands, k·p interpolation between the k-points): 73 s on 4 vCPUs (Intel Xeon).", "r²SCAN single point with independent-particle optics (15 atoms, 108 k-points, 1 k-point for the optics, 25 empty bands): 21 s on 4 vCPUs (Intel Xeon).", "Together these used 8.7 vCPU-minutes."]}}